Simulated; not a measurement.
{"formula": "Ag2ReCl6", "space_group": "R-3", "property": "orbital make-up of the electronic states", "method": {"name": "r²SCAN+rVV10, with Löwdin's projections of the states", "program": "our DFT code", "known_error": "In our tests on 61 crystals, our DFT code and VASP agreed within 0.05 eV on a centre and 1 point on a share nine times in ten, but another choice of orbitals often changes a share by 10 to 60% of itself, and typically moves a centre by 0.1 eV, or by 0.3 for an early metal's d and 0.7 for a metal's p."}, "notes": ["Our DFT code projects the states on free atoms' orbitals, made orthogonal by Löwdin's method, and our own script averages over energy, so counts and shares are approximate.", "A shell's centre is the mean energy of the middle 80% of its filled states, over all its element's atoms, and its marks are the means around their 10% and 90% points. Its count includes its share of the bonds, so a formally empty shell has one too.", "Energies are from the valence-band top, and states are counted down to −12 eV, or −17 for Cl 3p. A shell may have gaps between its marks, so its centre is a mean and needn't be a level. Weight in a distant band can pull a mark far out, and the centre too.", "The shares of the highest filled and the lowest empty state are means over any states that are degenerate with them. Those within 0.3 eV can differ, since a flatter band nearby can outweigh that state.", "The rest of the states lies in shells that aren't named, such as most elements' outer s, or in no orbital, as between the atoms. Most metals' empty p shells aren't projected on, so their neighbours' counts and shares take in part of that weight.", "These states are calculated without spin–orbit coupling, which would split Re 5d.", "The remaining notes are on the crystal's structure and ground state.", "Without a U, the gap in r²SCAN+rVV10 of a compound with moments on an open d shell can be several times too narrow.", "With spin–orbit coupling a gap in r²SCAN+rVV10 is usually too narrow, so it needn't be nearer the real one than the gap without.", "The magnetic orders were compared without spin–orbit coupling, which is strong on Re, and can change which is lowest.", "r²SCAN+rVV10 can choose the wrong magnetic order, or give one to a crystal that really has none."], "caution": "The crystal's structure or ground state is in some doubt; see the notes after the results.", "structure": {"cell": {"a": 6.497, "c": 16.615}, "sites": [["Ag", "6c", 0, 0, 0.2372], ["Re", "3a", 0, 0, 0], ["Cl", "18f", 0.0142, 0.399, 0.7485]], "relaxed_in": "r²SCAN+rVV10", "starting_structure": "a measured one from the Crystallography Open Database"}, "values": {"filled_shells": {"Ag 4d": {"electrons_per_atom": 9.9, "centre_eV": -2.16, "lower_mark_eV": -3.8, "upper_mark_eV": -1.1}, "Re 5d": {"electrons_per_atom": 5.0, "centre_eV": -3.25, "lower_mark_eV": -5.5, "upper_mark_eV": -0.3}, "Cl 3p": {"electrons_per_atom": 5.4, "centre_eV": -3.35, "lower_mark_eV": -5.3, "upper_mark_eV": -1.1}}, "shares_within_0.3_eV_of_the_valence_band_top_percent": {"Re 5d": 43, "Cl 3p": 43, "Ag 4d": 11, "the rest": 3}, "shares_within_0.3_eV_of_the_conduction_band_bottom_percent": {"Re 5d": 73, "Cl 3p": 18, "Ag 4d": 1, "the rest": 7}, "shares_of_the_highest_filled_state_percent": {"Cl 3p": 46, "Re 5d": 44, "Ag 4d": 9, "the rest": 1}, "shares_of_the_lowest_empty_state_percent": {"Re 5d": 74, "Cl 3p": 13, "Ag 4d": 1, "the rest": 12}}, "ground_state": {"method": "r²SCAN+rVV10", "program": "our DFT code", "energy_above_hull_meV_per_atom": 0, "magnetic_order": "antiferromagnetic"}, "notes_on_the_results": {"notes": ["The remaining notes are on the crystal's structure and ground state.", "The crystal's relaxation moved far from the starting structure.", "In its magnetic order, a distortion strains the crystal by up to 0.4% and shifts atoms by up to 0.02 Å, which is averaged out in the structure that is given."]}, "run_times": {"this_property": ["Our DFT code, r²SCAN+rVV10 single point with density of states (18 atoms, 48 k-points, 486-point k-mesh for the density of states, spin-polarised): 69 s on 16 vCPUs (AMD EPYC)."]}}